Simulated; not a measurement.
{"formula": "CaScMg2Au4", "space_group": "R-3m", "property": "Mössbauer parameters", "of": {"nucleus": "197Au"}, "method": {"name": "r²SCAN", "program": "dft", "known_error": "Those of linear gold(I) were 11 to 38% too small, and those of square-planar gold(III) up to 1.9 mm/s off, most of all where the measured one is near zero."}, "notes": ["Spin–orbit coupling is left out, which can move the gradients at and beside Au. In our tests it moved some heavy elements' by next to nothing, and Bi's in Bi₂Se₃ by over half.", "The line was fitted to shifts from −1.47 to +2.45 mm/s, so one outside that range may be further off."], "caution": "Some of these results are doubtful; see the notes after them.", "structure": {"cell": {"a": 4.759, "c": 23.94}, "sites": [["Ca", "3a", 0, 0, 0], ["Sc", "3b", 0, 0, 0.5], ["Mg", "6c", 0, 0, 0.2483], ["Au", "6c", 0, 0, 0.1299], ["Au", "6c", 0, 0, 0.3841]], "relaxed_in": "r²SCAN", "starting_structure": "a calculated one from the Alexandria database"}, "values": {"sites": {"Au1": {"isomer_shift_mm_per_s": null, "quadrupole_splitting_mm_per_s": 0.37, "Vzz_1e21_V_per_m2": 3.53, "asymmetry": 0, "Vzz_axis": "along c (along its bonds to Ca and Mg)"}, "Au2": {"isomer_shift_mm_per_s": null, "quadrupole_splitting_mm_per_s": 0.27, "Vzz_1e21_V_per_m2": 2.53, "asymmetry": 0, "Vzz_axis": "along c (towards a neighbouring Sc)"}}}, "ground_state": {"method": "r²SCAN", "program": "dft", "energy_above_hull_meV_per_atom": 27, "magnetic_order": "none"}, "notes_on_the_results": {"notes": ["The parameters are for atoms at rest. Velocities are for the γ ray of 77.3 keV. The splitting has the sign of eQVzz, for the ground level's tabulated quadrupole moment Q of +547 mb (Stone, IAEA, INDC(NDS)-0833, 2021). A site's number counts its element's sites in the structure's order.", "At Au1 the isomer shift comes out as +4.95 mm/s.", "At Au2 the isomer shift comes out as +6.03 mm/s.", "At Au2, a coarser mesh of k-points changes the quadrupole splitting by 0.02 mm/s.", "By Löwdin's projections in the DFT code, Au1's d orbitals hold 9.72 electrons, and dxy + dx²−y² − (dxz + dyz)/2 − dz² is −0.02, with z along the axis of Vzz; Au2's d orbitals hold 9.73 electrons, and dxy + dx²−y² − (dxz + dyz)/2 − dz² is +0.02, with z along the axis of Vzz. These counts move charge from anions to cations, so they compare only between sites with like neighbours, and to about 0.03 electron. A positive imbalance makes Vzz more positive, but uneven p orbitals, which aren't counted, often outweigh it.", "The isomer shift is against a source in Pt, from the density at the nucleus by a straight line that is fitted to the measured shifts of 12 sites. It misses those by nearly a fifth of their range, so the shift isn't given as a value."]}, "run_times": {"this_property": ["r²SCAN single point with electric field gradients (8 atoms, 2,916 k-points): 88 s on 4 vCPUs (Intel Xeon).", "r²SCAN single point with electric field gradients on a coarser k-mesh as a check (8 atoms, 1,323 k-points): 1.7 min on 4 vCPUs (Intel Xeon).", "r²SCAN single point (8 atoms, 784 k-points): 40 s on 4 vCPUs (Intel Xeon).", "Together these used 15 vCPU-minutes."]}}